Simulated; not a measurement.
{"series": "surface segregation, as the face changes (dopant: P; crystal: Si; cover: none)", "what_changes": "the face", "about": "These values are gathered from the members' own records, and the series may have further members that aren't given here. A pair of members is compared in the methods that have both. The methods disagree on it if two put it in opposite orders, each by more than any stated margin, and it's otherwise too close to tell if one is within that margin. Signs are counted likewise. A percentage is null where the mean size is within the margin. Agreement between methods doesn't show that they're right.", "quantities": [{"quantity": "the segregation energy from a deep layer to the lowest site in the outermost layer of the atoms that it replaces, with any cover left in place, in eV", "methods_and_checks": ["Plane-wave PAW DFT on slabs in the DFT code, with no zero-point terms. The structures were relaxed with r²SCAN+rVV10, and any other method is a single point on those. This sort of step missed our check against measurements. Against 6 measured segregation enthalpies on Si(001) and Ge(001), r²SCAN+rVV10 was off by 0.29 eV on average (53% of their mean size), and too low in 4. On the same structures the error was 0.30 eV (53%) in HSE06-D3(BJ), 0.26 eV (47%) in rev-vdW-DF2, 0.28 eV (51%) in RPBE. Of 9 differences over 0.3 eV between those cases, r²SCAN+rVV10 had the right sign in 8, and was off by 0.39 eV (72%) on average. The references are all one laboratory's, from growth that may not have reached equilibrium, and no compound was checked. RPBE has no dispersion term, so can put a state that dispersion binds, as it does a large adsorbed molecule, far too high. The methods' agreement is therefore also counted without it. "], "members": [{"member": "(001)-2×1", "note": "Its own record lists a doubt. Its deep reference's carrier lies at the surface, so the value depends on that depth. The program warned of one of its states in HSE06-D3(BJ).", "r²SCAN+rVV10": -1.13, "HSE06-D3(BJ)": -1.13, "rev-vdW-DF2": -0.92, "RPBE": -0.98}, {"member": "(111)-2×2 with adatoms", "note": "Its own record lists a doubt. Its deep reference's carrier lies at the surface, so the value depends on that depth.", "r²SCAN+rVV10": -0.21, "HSE06-D3(BJ)": -0.17, "rev-vdW-DF2": -0.22, "RPBE": -0.25}], "agreement": {"margin": 0.03, "all methods but RPBE": {"on_each_member's_sign": {"agree": 2, "disagree": 0}, "on_each_pair's_order": {"agree": 1, "disagree": 0}}, "all methods": {"on_each_member's_sign": {"agree": 2, "disagree": 0}, "on_each_pair's_order": {"agree": 1, "disagree": 0}}, "HSE06-D3(BJ) against r²SCAN+rVV10": {"on_each_member's_sign": {"agree": 2, "disagree": 0}, "on_each_pair's_order": {"agree": 1, "disagree": 0}, "mean_difference": 0.02, "mean_absolute_difference_as_percent_of_the_mean_size": 3.0, "mean_absolute_difference_in_changes_between_members_as_percent_of_their_mean_size": 4.3}, "rev-vdW-DF2 against r²SCAN+rVV10": {"on_each_member's_sign": {"agree": 2, "disagree": 0}, "on_each_pair's_order": {"agree": 1, "disagree": 0}, "mean_difference": 0.1, "mean_absolute_difference_as_percent_of_the_mean_size": 16.4, "mean_absolute_difference_in_changes_between_members_as_percent_of_their_mean_size": 23.9}, "RPBE against r²SCAN+rVV10": {"on_each_member's_sign": {"agree": 2, "disagree": 0}, "on_each_pair's_order": {"agree": 1, "disagree": 0}, "mean_difference": 0.055, "mean_absolute_difference_as_percent_of_the_mean_size": 14.2, "mean_absolute_difference_in_changes_between_members_as_percent_of_their_mean_size": 20.7}}}, {"quantity": "the segregation energy from a deep layer to the lowest site in the second outermost layer of the atoms that it replaces, with any cover left in place, in eV", "methods_and_checks": ["Plane-wave PAW DFT on slabs in the DFT code, with no zero-point terms. The structures were relaxed with r²SCAN+rVV10, and any other method is a single point on those. This sort of step missed our check against measurements. Against 6 measured segregation enthalpies on Si(001) and Ge(001), r²SCAN+rVV10 was off by 0.29 eV on average (53% of their mean size), and too low in 4. On the same structures the error was 0.30 eV (53%) in HSE06-D3(BJ), 0.26 eV (47%) in rev-vdW-DF2, 0.28 eV (51%) in RPBE. Of 9 differences over 0.3 eV between those cases, r²SCAN+rVV10 had the right sign in 8, and was off by 0.39 eV (72%) on average. The references are all one laboratory's, from growth that may not have reached equilibrium, and no compound was checked. RPBE has no dispersion term, so can put a state that dispersion binds, as it does a large adsorbed molecule, far too high. The methods' agreement is therefore also counted without it. "], "members": [{"member": "(001)-2×1", "note": "Its own record lists a doubt. Its deep reference's carrier lies at the surface, so the value depends on that depth. The program warned of one of its states in HSE06-D3(BJ).", "r²SCAN+rVV10": -0.35, "HSE06-D3(BJ)": -0.39, "rev-vdW-DF2": -0.33, "RPBE": -0.34}, {"member": "(111)-2×2 with adatoms", "note": "Its own record lists a doubt. Its deep reference's carrier lies at the surface, so the value depends on that depth.", "r²SCAN+rVV10": -1.24, "HSE06-D3(BJ)": -1.15, "rev-vdW-DF2": -1.11, "RPBE": -1.18}], "agreement": {"margin": 0.03, "all methods but RPBE": {"on_each_member's_sign": {"agree": 2, "disagree": 0}, "on_each_pair's_order": {"agree": 1, "disagree": 0}}, "all methods": {"on_each_member's_sign": {"agree": 2, "disagree": 0}, "on_each_pair's_order": {"agree": 1, "disagree": 0}}, "HSE06-D3(BJ) against r²SCAN+rVV10": {"on_each_member's_sign": {"agree": 2, "disagree": 0}, "on_each_pair's_order": {"agree": 1, "disagree": 0}, "mean_difference": 0.025, "mean_absolute_difference_as_percent_of_the_mean_size": 8.2, "mean_absolute_difference_in_changes_between_members_as_percent_of_their_mean_size": 14.6}, "rev-vdW-DF2 against r²SCAN+rVV10": {"on_each_member's_sign": {"agree": 2, "disagree": 0}, "on_each_pair's_order": {"agree": 1, "disagree": 0}, "mean_difference": 0.075, "mean_absolute_difference_as_percent_of_the_mean_size": 9.4, "mean_absolute_difference_in_changes_between_members_as_percent_of_their_mean_size": 12.4}, "RPBE against r²SCAN+rVV10": {"on_each_member's_sign": {"agree": 2, "disagree": 0}, "on_each_pair's_order": {"agree": 1, "disagree": 0}, "mean_difference": 0.035, "mean_absolute_difference_as_percent_of_the_mean_size": 4.4, "mean_absolute_difference_in_changes_between_members_as_percent_of_their_mean_size": 5.6}}}]}